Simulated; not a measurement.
{"formula": "Yb5Co4Ge10", "space_group": "P4/mbm", "property": "relaxed structure and formation energy", "method": {"name": "r²SCAN", "program": "our DFT code", "known_error": "On magnetic metals in our tests, it missed measured formation enthalpies by 0.08 eV per atom and volumes by 2% on average. Its competing phases and elements may have used any of our builds. Put on one zero, their energies agreed within 0.13 meV per atom in nine of ten, but about one magnetic run in fifty ended in another state."}, "notes": ["A learned potential took the relaxation's first steps, and DFT finished it. No distortion of lower symmetry was looked for, except any that an order of spins or orbitals brings, so the crystal may be unstable against one.", "The values with spin–orbit coupling rest on a further run, with no atom moved and the spins started along c. All the others leave it out. In our tests on six compounds, our DFT code and VASP differed by 0.01 eV per atom on average in the coupling's effect on the formation energy.", "The hull is built from a list of measured and predicted phases of these elements, in the same method. Most of those were relaxed by a learned potential and then loosely by DFT, which in a few left the potential's cell as it was.", "In our tests the cohesive energies of 22 transition metals missed by 0.4 eV per atom on average, and a compound carries its elements' errors in proportion.", "The states at the Fermi level are averaged over about 0.1 eV.", "A label such as Yb1 counts that element's sites, in the structure's order.", "The formation energy is relative to fcc Yb, ferromagnetic fcc Co (lower in r²SCAN than its usual form) and diamond Ge.", "Our list of phases has no other structure of this formula, so none was compared.", "r²SCAN binds trivalent Yb too weakly, by about 0.6 eV for each Yb atom beyond its usual error, and divalent YbCl₂ by 0.4, in our tests against measurement. It also puts Yb's filled 4f levels too high, which narrows the gap of a compound of divalent Yb or closes it. r²SCAN puts the magnetic metals Cr, Fe and Co too low in energy beside many of their compounds, so one that has been made can seem unstable, most of all where that element is among its competing phases. In our tests, the formation energies of CoSb, Co₂P, Zr₂Co, HfCo₂, FeGe, FeSi and Cr₃Si lay about 0.1 to 0.2 eV per atom above measured ones, but those of Pt's alloys with Cr or Fe (CrPt₃, FePt, FePt₃ and Fe₃Pt) lay about as far below."], "caution": "Some of these results are doubtful; see the notes after them.", "structure": {"cell": {"a": 12.642, "c": 4.166}, "sites": [["Yb", "2a", 0, 0, 0], ["Yb", "4h", 0.111, 0.611, 0.5], ["Yb", "4h", 0.3228, 0.8228, 0.5], ["Co", "8i", 0.025, 0.2446, 0], ["Ge", "4g", 0.4302, 0.9302, 0], ["Ge", "8i", 0.155, 0.8014, 0], ["Ge", "8j", 0.0043, 0.1667, 0.5]], "relaxed_in": "r²SCAN", "before_relaxation": {"source": "a calculated one from the Materials Project", "space_group": "P4/mbm", "cell": {"a": 12.755, "c": 4.224}, "sites": [["Yb", "2a", 0, 0, 0], ["Yb", "4h", 0.1099, 0.6099, 0.5], ["Yb", "4h", 0.3231, 0.8231, 0.5], ["Co", "8i", 0.0232, 0.2455, 0], ["Ge", "4g", 0.4307, 0.9307, 0], ["Ge", "8i", 0.1528, 0.8079, 0], ["Ge", "8j", 0.0054, 0.1628, 0.5]]}}, "values": {"formation_energy_eV_per_atom": -0.517, "energy_above_hull_meV_per_atom": 13, "cohesive_energy_eV_per_atom": 4.09, "band_gap_eV": 0.0, "states_at_fermi_level_per_eV_per_atom": 1.08, "unenhanced_sommerfeld_coefficient_mJ_per_K2_per_mol_of_atoms": 2.55, "density_g_per_cm3": 9.12, "volume_Å3_per_atom": 17.52, "magnetic_order": "antiferromagnetic", "kind_of_order_is_decided_in_this_method": false, "net_moment_μB_per_formula_unit": 0.0, "formation_energy_with_spin_orbit_eV_per_atom": -0.536, "band_gap_with_spin_orbit_eV": 0.0, "states_at_fermi_level_with_spin_orbit_per_eV_per_atom": 1.58, "dimensions_of_bonding": 3, "is_polar": false, "nearest_neighbours_Å": {"Co–Ge": 2.32, "Yb–Ge": 2.83}, "neighbours": {"Yb1": "12 Ge (8 at 2.96 and 4 at 3.18 Å) and 4 Co at 3.11 Å", "Yb2": "10 Ge (4 at 3.14, 2 at 3.17 and 4 at 3.23 Å), 4 Co at 3.26 Å and 3 Yb (2 at 3.74 and 1 at 3.79 Å)", "Yb3": "8 Ge (2 at 2.83, 2 at 2.95 and 4 at 2.98 Å), 4 Co at 3.00 Å and 3 Yb (2 at 3.74 and 1 at 3.79 Å)", "Co": "5 Ge at 2.32 to 2.47 Å and 5 Yb (2 at 3.00, 1 at 3.11 and 2 at 3.26 Å)", "Ge1": "2 Co at 2.41 Å, 1 Ge at 2.50 Å and 6 Yb (2 at 2.83 and 4 at 3.14 Å)", "Ge2": "2 Co at 2.35 and 2.47 Å, 3 Ge (1 at 2.62 and 2 at 2.93 Å) and 5 Yb (2 at 2.98, 1 at 3.18 and 2 at 3.23 Å) [2 more Ge at 3.22 Å]", "Ge3": "2 Co at 2.32 Å (128° apart), 4 Ge (2 at 2.93 and 2 at 2.98 Å) and 4 Yb (1 at 2.95, 2 at 2.96 and 1 at 3.17 Å)"}, "lowest_mixture_of_other_formulas": [{"formula": "Yb2Co3Ge5", "space_group": "C2/c", "share_of_atoms": 0.451, "formation_energy_eV_per_atom": -0.449, "structure_is_by_analogy": true}, {"formula": "Yb3Ge5", "space_group": "P-62m", "share_of_atoms": 0.361, "formation_energy_eV_per_atom": -0.66, "structure_is_from": "the Materials Project"}, {"formula": "YbCo2Ge2", "space_group": "I4/mmm", "share_of_atoms": 0.188, "formation_energy_eV_per_atom": -0.473, "structure_is_from": "the Materials Project"}], "energy_above_that_mixture_meV_per_atom": 13}, "measured": ["Measured: density 9.1812 g/cm³ (single crystal, 293 K, X-ray density, single-crystal X-ray diffraction)."], "notes_on_the_results": {"notes": ["The relaxed crystal is itself among the listed phases, one from the Materials Project, and the Materials Project or the COD lists a sample in its space group.", "The magnetic order is undecided, since the lowest states are too close to rank with confidence. DFT often gives a metal weak moments that the real one lacks, so this one's may not be real.", "Spin–orbit coupling's change in the states at the Fermi level is so large that it may come from a sharp peak in the density of states, and is then unreliable.", "Spin–orbit coupling takes its largest spin moment from 0.36 to 0.22 μB."]}, "run_times": {"relaxation_and_ground_state": ["The learned potential PET-OMat, first guess at the structure, which DFT may not use (38 atoms): 10 s on 4 vCPUs (Intel Xeon).", "Our DFT code, r²SCAN single point (38 atoms, 16 k-points, spin-polarised): 63 s on 4 vCPUs (Intel Xeon).", "Our DFT code, r²SCAN single point, 13 runs: from 27 s (38 atoms, 81 k-points, light settings) to 5.8 min (38 atoms, 144 k-points, spin-polarised) on 16 vCPUs (Intel Xeon), summing to 34 min.", "Our DFT code, r²SCAN relaxation (38 atoms, 81 k-points, spin-polarised, 5 steps): 2.1 min on 16 vCPUs (Intel Xeon).", "Our DFT code, r²SCAN single point with band energies (38 atoms, 144 k-points, bands at 104 k-points, spin-polarised): 13 min on 16 vCPUs (Intel Xeon).", "Our DFT code, r²SCAN single point with density of states (38 atoms, 32 k-points, 256-point k-mesh for the density of states, spin-polarised): 3.8 min on 16 vCPUs (Intel Xeon).", "Our DFT code, r²SCAN+SOC single point with density of states (38 atoms, 32 k-points, 256-point k-mesh for the density of states): 16 min on 16 vCPUs (Intel Xeon).", "Together these used 18 vCPU-hours."]}}